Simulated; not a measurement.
{"material": "amorphous Si₆₄Sr₂₉Al₇ oxide", "nominal_atomic_percent": {"Al": 2.62, "O": 62.62, "Si": 23.93, "Sr": 10.84}, "how_its_cells_were_made": "The learned potential PET-MAD-S 1.6 cooled 6 melts of about 99 atoms (starting temperature 3400 to 4200 K) at 75 to 93 K/ps, with its pressure corrected to DFT's, to 45% of their starting temperature, and then to 300 K in a few ps. VASP, in r²SCAN+rVV10 without spin, then relaxed each glass's atoms and volume at 0 K. Springs kept the hot anions from pairing. So fast a quench leaves more disorder than a real glass has, and the composition may really crystallise or unmix.", "cell": "Number 2 of 6. One cell's values scatter about the glass's.", "atoms_in_the_cell": {"Al": 2, "O": 62, "Si": 24, "Sr": 11}, "structure": {"method": "A learned potential's quench, last relaxed in r²SCAN+rVV10 by our DFT code.", "cubic_cell_side_angstrom": 11.383, "positions_angstrom": {"Al": [[5.22, 1.01, 8.0], [9.08, 2.13, 11.1]], "O": [[6.2, 1.12, 6.58], [9.9, 3.18, 9.77], [3.68, 8.42, 9.87], [3.9, 11.34, 11.3], [1.44, 0.81, 0.66], [0.73, 3.17, 11.16], [6.48, 6.59, 9.14], [2.72, 9.89, 6.17], [9.16, 3.49, 0.94], [8.22, 5.63, 10.94], [10.45, 11.17, 5.96], [3.98, 3.09, 4.01], [7.87, 2.63, 5.24], [3.6, 0.76, 7.36], [9.55, 7.1, 4.21], [7.89, 10.74, 10.67], [0.33, 8.2, 5.18], [8.65, 0.31, 8.28], [2.73, 8.4, 3.72], [6.21, 6.74, 6.53], [1.71, 9.86, 10.88], [2.33, 4.51, 2.21], [1.28, 1.31, 9.36], [2.45, 7.54, 6.08], [10.53, 0.96, 10.92], [8.57, 9.26, 6.29], [11.05, 0.99, 3.69], [8.01, 0.04, 4.84], [5.97, 11.14, 8.97], [5.22, 2.28, 0.13], [0.8, 5.5, 5.88], [2.56, 10.29, 1.94], [6.18, 6.97, 0.37], [3.66, 0.52, 4.7], [1.26, 7.28, 10.32], [9.58, 5.87, 1.92], [0.62, 4.58, 8.85], [6.0, 1.43, 3.94], [8.66, 6.99, 7.69], [7.51, 2.3, 10.23], [1.39, 0.84, 6.03], [2.76, 7.94, 0.99], [1.43, 3.45, 4.51], [7.64, 9.22, 8.68], [3.16, 5.43, 4.56], [8.62, 1.0, 1.21], [4.09, 1.2, 2.19], [10.32, 8.9, 8.29], [11.3, 8.22, 2.48], [10.91, 3.18, 6.36], [3.13, 5.32, 7.2], [4.9, 8.91, 2.18], [5.2, 2.51, 8.88], [8.2, 9.73, 1.65], [9.74, 9.64, 4.0], [7.74, 5.27, 3.68], [6.17, 11.34, 1.09], [1.12, 10.32, 4.34], [10.72, 5.31, 11.08], [7.41, 4.64, 7.46], [10.38, 4.56, 4.08], [5.91, 4.49, 10.54]], "Si": [[8.84, 8.61, 7.77], [4.9, 0.9, 0.84], [2.43, 10.94, 0.47], [3.32, 8.86, 2.28], [6.02, 2.91, 10.23], [2.37, 8.31, 10.77], [11.21, 4.06, 10.11], [7.01, 1.28, 5.23], [0.66, 1.58, 10.81], [9.33, 5.04, 0.53], [2.41, 5.92, 5.92], [7.77, 11.06, 0.88], [9.27, 5.66, 3.54], [7.57, 10.84, 9.07], [2.68, 4.11, 3.67], [7.2, 6.2, 7.67], [9.15, 10.39, 5.32], [2.89, 0.13, 6.07], [10.67, 8.26, 3.93], [6.64, 5.93, 10.65], [0.32, 0.22, 4.91], [1.88, 8.89, 5.05], [4.4, 1.55, 3.72], [0.12, 4.12, 5.25]], "Sr": [[9.18, 2.41, 3.19], [0.2, 6.82, 8.17], [7.0, 7.81, 2.53], [6.12, 4.54, 5.34], [10.85, 10.61, 1.84], [4.31, 7.55, 7.74], [0.99, 6.24, 1.32], [8.8, 2.75, 7.61], [11.02, 11.16, 8.48], [2.09, 3.01, 7.78], [5.61, 9.18, 11.0]]}}, "density": {"method": "The volume that VASP's r²SCAN+rVV10 gave after the learned potential's quench.", "known_error": "It was 4% from the measured density (root mean square) in 45 oxide glasses and dense films.", "g_per_cm3": 3.02}, "thermal_conductivity": {"method": "Calculated by the harmonic theory of Allen and Feldman, in r²SCAN+rVV10 without spin, by our plane-wave PAW DFT code. That relaxed the cell's atoms again at its volume, to 0.003 eV/Å, and found its force constants by perturbation theory, at 500 eV and Γ. They were interpolated to 4×4×4 wavevectors, with the long-ranged forces of the Born charges. A mode's diffusivity sums its couplings to the others by the heat flux, and we gave that sum's delta function a Gaussian's standard deviation of 1.3 meV, which is four spacings of the lower half of the modes. The modes have Bose–Einstein statistics, and the structure is frozen at every temperature. Anharmonicity, the long free paths of sound waves, any electrons' heat and a film's interfaces are left out.", "known_error": "It usually reads low, and it failed its check on films. For about 55 bulk oxide glasses at room temperature, it gave a median 0.8 of the measured value, and 0.65 to 1.1 for eight in ten. About a quarter of those were measured as diffusivities, which we multiplied by our own heat capacities. For 19 oxide and nitride films the median was 0.8 too, but that range was 0.5 to 1.6, and it predicted the changes between one laboratory's films no better than assuming none. In–Zn and In–Ga–Zn oxides read 0.45 to 0.75, and no oxide of Hf or Zr could be checked. Other temperatures are nearly unchecked, and the cold values can be much lower still, as Si₃N₄'s was at 100 K.", "at_300_k_w_per_m_k": 0.656, "along_x_y_and_z_at_300_k_w_per_m_k": [0.685, 0.716, 0.568], "by_temperature_w_per_m_k": {"100 K": 0.368, "150 K": 0.48, "200 K": 0.557, "250 K": 0.613, "300 K": 0.656, "400 K": 0.716, "500 K": 0.754, "600 K": 0.779}}, "dielectric_response": {"method": "Perturbation theory in r²SCAN+rVV10 by our DFT code, on a shifted 2×2×2 mesh, with the ions' part from the harmonic modes at Γ. One soft mode can dominate that part in a cell.", "known_error": "These weren't themselves checked against measurements. In 356 oxide cells both constants were a median 2% above those of a method in VASP, whose static constant erred by about 25% against measured oxides. That one was 1.6 to 1.8 times too high for five of nine films with much La or Zr, and only 0.4 to 0.6 of the four highest measured constants, those of Nb₂O₅, SrTa₂O₆, LaLuO₃ and a bismuth borate.", "electronic_dielectric_constant": 2.45, "static_dielectric_constant": 7.13, "mean_born_charges_e": {"Al": 2.75, "O": -1.71, "Si": 3.08, "Sr": 2.41}}, "run_times": ["r²SCAN+rVV10 relaxation, perturbation theory with a field and Allen–Feldman sums in our DFT code (99 atoms): 490 s on 16 vCPUs (AMD EPYC)."]}